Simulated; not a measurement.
{"material": "amorphous SiO₂/largely crystalline HfO₂ with an oxide layer of 75% Ca and 25% W", "family": "dipole layers between amorphous silica and largely crystalline hafnia", "design": {"dopant": "W", "codopant": "Ca", "share": 75}, "added_cations_1e14_per_cm2": {"Ca": 5.44, "W": 1.81}, "method": "Learned potentials made this structure. NEP89 quenched the two films, and PET-MAD relaxed them, and then, with every mass set to 25 u, melted the middle of the stack at 5000 K, held it at 3200 K for 4.5 ps, cooled it to 1400 K in 9 ps and then to 100 K, and relaxed it. r²SCAN at 500 eV (PAW, Γ point, dipole correction) then relaxed it for up to 12 steps, towards 0.12 eV/Å. Atoms tagged 0 stayed where the potentials put them, and those tagged 2 moved as one body. The undoped stacks' and crystalline oxides' values were calculated beforehand in the DFT code, with the same PAW files. A threshold shift is the vacuum step of a blank, which is the same stack with a layer of HfO₂, less this stack's.", "check_against_measurements": "This method missed its check: for six elements, differences between mean shifts were 0.32 V off, where 0.25 was allowed and predicting no change gives 0.44. That supports a large change's direction, and not its size. The other quantities are unchecked. No measured shift was compared for Ca. No measured shift was compared for W.", "limits": "There is no silicon channel, gate metal or fixed charge, and the layer was put at the interface by hand. The potentials have no explicit long-range electrostatics. PET-MAD's energies favour large dipoles more than r²SCAN's do, so it probably exaggerates differences between layers. The slab's free faces can set its gap. The melt's height is fixed by an assumed volume for each oxide, which the added thickness mostly repeats.", "note": "This is one small glass. Its step scatters from glass to glass by 0.6 to 1.2 V, depending on the layer, so only the mean of many is a prediction. A state's shares are as the DFT code divides it among the atoms, and another division would give other shares.", "zero_of_the_shifts": "The blank only adds HfO₂ to HfO₂, which should shift nothing, yet its vacuum step lies 0.26 ± 0.05 V from that of the stack with no layer, for an unknown cause. So the zero of these shifts is unsure by about that much, and those from the blank were mostly more negative than the measured ones.", "threshold_shift_of_all_cells_V": {"mean": -0.67, "standard_error": 0.084, "cells": 128, "mean_from_the_stack_with_no_layer": -0.406}, "r2SCAN": {"vacuum_step_hafnia_less_silica_eV": -1.031, "slab_gap_eV": 2.499, "highest_filled_state_shares": {"O": 0.94, "Si": 0.05, "Hf": 0.0, "W": 0.0, "Ca": 0.01}, "lowest_empty_state_shares": {"O": 0.4, "Si": 0.0, "Hf": 0.06, "W": 0.53, "Ca": 0.0}, "threshold_shift_V": 0.297, "largest_force_left_eV_per_angstrom": 0.082, "dopants": {"Ca": {"effective_coordination_number": 4.54, "oxygen_bond_angstrom": 2.301, "share_of_its_oxygens_on_Si": 0.54, "share_of_its_oxygens_on_Hf": 0.5}, "W": {"effective_coordination_number": 4.22, "oxygen_bond_angstrom": 1.827, "share_of_its_oxygens_on_Si": 0.11, "share_of_its_oxygens_on_Hf": 0.67}}, "Si_O_Si_bridges": 42, "oxygens_on_one_Si": 13, "O_O_bonds": 0}, "structure_from_the_learned_potentials": {"cell_angstrom": [10.5, 10.5, 29.0], "elements": "O O Si O O O O O O O Si O O O Si Si O O Si Si O O Si Si O O Si O Si Si O Si Si Si Si Si O Si Si O Si O Si O O O O O Si O O O O O O Si O O O O O O O Si O O Si O O O O O O Hf Hf Hf O O O Hf O O O O O Hf O O O Hf Hf Hf O O O Hf O O O O O Hf O O O O O O O Hf O O O O Hf O Hf O O Hf Hf O O O Hf O O O O O Hf O Hf Hf Hf Hf O Hf O O O Hf O Hf O O O W O O O Ca O O W Ca Ca O Ca O Ca Ca O O", "tags": "10100010110100101111011010000011100011111111101011110000100000100001011122112221211122111112122221211212212122121111121221112222222111121112222111111111111111111111", "positions_angstrom": [[8.829, 8.715, 10.07], [10.096, 2.97, 6.086], [10.222, 9.346, 10.783], [10.276, 7.886, 8.209], [8.275, 9.634, 7.565], [0.673, 5.413, 7.327], [8.4, 4.856, 10.365], [6.567, 9.819, 5.42], [1.378, 6.074, 9.731], [9.495, 10.44, 11.708], [7.968, 6.648, 6.434], [6.351, 6.106, 11.098], [10.433, 0.871, 7.63], [6.603, 4.826, 8.427], [6.61, 6.442, 12.675], [10.237, 1.318, 6.075], [0.821, 9.945, 14.482], [7.723, 1.488, 13.092], [7.133, 0.667, 14.519], [1.749, 4.786, 10.718], [8.426, 7.992, 5.579], [3.39, 3.063, 13.162], [2.735, 4.468, 13.583], [3.906, 7.888, 7.985], [2.652, 9.423, 11.572], [9.047, 0.356, 5.451], [1.273, 0.52, 8.461], [5.052, 3.951, 6.605], [8.095, 9.594, 5.953], [8.754, 8.41, 8.517], [6.102, 3.517, 10.703], [3.934, 9.755, 10.738], [3.265, 2.233, 9.79], [2.573, 0.771, 5.921], [4.541, 2.48, 7.056], [5.128, 10.182, 6.086], [3.851, 0.937, 10.569], [9.097, 1.396, 12.219], [5.341, 9.139, 13.237], [3.82, 5.623, 13.916], [6.738, 4.803, 10.091], [5.293, 9.553, 11.65], [10.385, 0.764, 14.629], [2.932, 3.741, 10.382], [1.938, 5.279, 12.276], [2.347, 10.496, 7.357], [1.844, 4.265, 14.928], [4.578, 6.407, 7.836], [9.436, 3.622, 10.085], [0.301, 4.06, 10.816], [5.535, 7.491, 13.292], [8.972, 2.306, 10.872], [7.896, 7.128, 8.004], [5.435, 1.147, 6.768], [3.135, 2.264, 6.26], [9.962, 4.317, 7.048], [3.984, 9.442, 14.023], [4.354, 2.448, 8.662], [2.32, 7.533, 7.746], [6.473, 6.124, 6.077], [8.878, 5.3, 6.324], [1.109, 0.936, 5.24], [4.054, 8.758, 9.397], [0.96, 6.769, 8.221], [9.624, 3.639, 8.495], [4.681, 8.892, 6.971], [5.628, 5.337, 7.228], [1.808, 1.849, 9.182], [3.78, 10.468, 5.162], [0.309, 8.159, 11.664], [10.3, 1.704, 13.283], [0.71, 10.013, 9.634], [5.71, 5.694, 21.828], [6.964, 2.192, 23.409], [3.218, 0.664, 18.4], [6.1, 2.43, 19.681], [8.433, 5.696, 22.014], [5.71, 2.193, 21.827], [5.672, 0.444, 23.784], [8.765, 3.879, 18.065], [5.671, 7.449, 23.783], [9.635, 1.982, 18.067], [7.144, 0.531, 19.374], [8.846, 0.471, 15.188], [0.418, 3.945, 23.776], [9.549, 7.445, 22.302], [4.773, 9.412, 18.223], [9.74, 7.612, 20.237], [4.628, 3.946, 20.185], [0.406, 1.962, 19.698], [0.289, 9.182, 19.63], [6.967, 9.191, 23.409], [6.845, 7.448, 19.594], [3.185, 2.196, 22.023], [5.713, 9.19, 21.826], [9.547, 3.945, 22.301], [0.418, 0.444, 23.776], [2.475, 9.619, 17.323], [8.434, 9.194, 22.015], [8.695, 6.167, 18.04], [4.802, 2.014, 18.306], [4.297, 7.448, 22.314], [9.532, 4.77, 13.534], [8.114, 7.443, 23.832], [2.859, 3.945, 23.836], [7.113, 4.28, 19.469], [5.671, 3.947, 23.784], [1.986, 2.398, 18.461], [8.112, 3.945, 23.828], [1.709, 9.194, 23.409], [9.819, 3.769, 20.014], [0.417, 7.445, 23.776], [1.745, 0.236, 19.735], [9.721, 0.411, 20.238], [5.011, 6.015, 15.453], [9.763, 6.834, 15.334], [1.538, 3.171, 16.561], [0.46, 5.689, 21.82], [7.466, 8.963, 17.665], [1.711, 5.692, 23.408], [6.966, 5.695, 23.409], [1.481, 7.671, 18.701], [4.568, 0.422, 20.226], [7.218, 2.521, 17.73], [9.548, 0.446, 22.303], [3.182, 9.197, 22.023], [2.858, 0.445, 23.838], [3.183, 5.696, 22.022], [0.457, 2.193, 21.821], [8.114, 0.443, 23.831], [4.298, 0.446, 22.315], [5.584, 6.288, 17.791], [5.585, 5.663, 19.787], [3.385, 7.941, 18.087], [5.991, 9.445, 19.749], [4.299, 3.947, 22.312], [9.906, 9.704, 17.859], [5.407, 2.286, 16.38], [3.395, 1.798, 16.298], [0.459, 9.19, 21.821], [8.43, 2.194, 22.015], [1.711, 2.194, 23.408], [2.857, 7.445, 23.837], [8.283, 0.504, 17.595], [8.346, 4.448, 16.016], [5.121, 4.193, 16.07], [6.764, 0.6, 16.212], [8.595, 5.671, 14.689], [5.709, 1.659, 14.435], [6.694, 9.721, 13.92], [6.573, 5.186, 13.772], [3.039, 0.962, 14.179], [4.245, 7.291, 20.012], [0.246, 4.361, 17.512], [7.282, 7.193, 17.708], [0.354, 5.838, 19.49], [2.062, 8.264, 13.162], [0.63, 1.706, 15.71], [0.618, 8.598, 16.375], [3.502, 6.976, 16.391], [5.679, 3.146, 12.77], [9.778, 6.247, 11.712], [6.988, 6.863, 15.863], [8.116, 6.932, 13.048]]}, "structure_after_r2SCAN": {"cell_angstrom": [10.5, 10.5, 29.0], "elements": "O O Si O O O O O O O Si O O O Si Si O O Si Si O O Si Si O O Si O Si Si O Si Si Si Si Si O Si Si O Si O Si O O O O O Si O O O O O O Si O O O O O O O Si O O Si O O O O O O Hf Hf Hf O O O Hf O O O O O Hf O O O Hf Hf Hf O O O Hf O O O O O Hf O O O O O O O Hf O O O O Hf O Hf O O Hf Hf O O O Hf O O O O O Hf O Hf Hf Hf Hf O Hf O O O Hf O Hf O O O W O O O Ca O O W Ca Ca O Ca O Ca Ca O O", "tags": "10100010110100101111011010000011100011111111101011110000100000100001011122112221211122111112122221211212212122121111121221112222222111121112222111111111111111111111", "positions_angstrom": [[8.84, 8.663, 10.08], [10.096, 2.97, 6.086], [10.172, 9.428, 10.799], [10.276, 7.886, 8.209], [8.275, 9.634, 7.565], [0.673, 5.413, 7.327], [8.37, 4.928, 10.34], [6.567, 9.819, 5.42], [1.305, 6.104, 9.732], [9.33, 10.509, 11.629], [7.968, 6.648, 6.434], [6.338, 6.3, 10.948], [10.433, 0.871, 7.63], [6.603, 4.826, 8.427], [6.624, 6.658, 12.507], [10.237, 1.318, 6.075], [0.788, 10.236, 14.293], [7.607, 1.641, 12.958], [7.046, 0.876, 14.374], [1.695, 4.806, 10.698], [8.426, 7.992, 5.579], [3.126, 3.128, 13.113], [2.681, 4.618, 13.483], [3.906, 7.888, 7.985], [2.693, 9.308, 11.484], [9.047, 0.356, 5.451], [1.273, 0.52, 8.461], [5.052, 3.951, 6.605], [8.095, 9.594, 5.953], [8.754, 8.41, 8.517], [5.998, 3.696, 10.756], [3.948, 9.771, 10.685], [3.236, 2.26, 9.772], [2.573, 0.771, 5.921], [4.541, 2.48, 7.056], [5.128, 10.182, 6.086], [3.768, 0.948, 10.56], [8.955, 1.492, 12.076], [5.323, 9.301, 13.164], [4.0, 5.56, 13.598], [6.707, 4.902, 10.076], [5.331, 9.649, 11.568], [10.321, 1.034, 14.435], [2.887, 3.778, 10.341], [1.886, 5.405, 12.206], [2.347, 10.496, 7.357], [1.883, 4.716, 14.882], [4.578, 6.407, 7.836], [9.386, 3.681, 10.062], [0.253, 4.076, 10.813], [5.519, 7.637, 13.22], [8.833, 2.344, 10.712], [7.896, 7.128, 8.004], [5.435, 1.147, 6.768], [3.135, 2.264, 6.26], [9.962, 4.317, 7.048], [3.962, 9.596, 13.93], [4.354, 2.448, 8.662], [2.32, 7.533, 7.746], [6.473, 6.124, 6.077], [8.878, 5.3, 6.324], [1.109, 0.936, 5.24], [4.1, 8.766, 9.365], [0.96, 6.769, 8.221], [9.624, 3.639, 8.495], [4.681, 8.892, 6.971], [5.628, 5.337, 7.228], [1.793, 1.879, 9.136], [3.78, 10.468, 5.162], [0.287, 8.31, 11.738], [10.186, 1.9, 13.053], [0.68, 10.054, 9.65], [5.523, 6.008, 21.502], [6.778, 2.506, 23.084], [3.11, 0.97, 18.108], [6.018, 2.791, 19.419], [8.246, 6.01, 21.689], [5.524, 2.507, 21.501], [5.486, 0.758, 23.458], [8.665, 4.218, 17.81], [5.484, 7.763, 23.458], [9.599, 2.328, 17.732], [6.975, 0.846, 19.161], [8.811, 0.713, 15.035], [0.231, 4.259, 23.45], [9.362, 7.759, 21.976], [4.667, 9.721, 17.858], [9.607, 7.925, 19.911], [4.455, 4.265, 19.868], [0.293, 2.275, 19.403], [0.18, 9.485, 19.33], [6.78, 9.505, 23.084], [6.68, 7.719, 19.328], [2.998, 2.51, 21.698], [5.526, 9.504, 21.5], [9.36, 4.259, 21.976], [0.232, 0.758, 23.451], [2.376, 9.942, 16.965], [8.248, 9.508, 21.69], [8.597, 6.476, 17.806], [4.723, 2.303, 18.09], [4.11, 7.762, 21.988], [9.588, 5.036, 13.361], [7.927, 7.757, 23.506], [2.672, 4.259, 23.51], [6.942, 4.657, 19.164], [5.484, 4.261, 23.459], [1.922, 2.756, 18.26], [7.925, 4.259, 23.502], [1.523, 9.508, 23.083], [9.655, 4.084, 19.729], [0.23, 7.759, 23.451], [1.588, 0.554, 19.4], [9.558, 0.731, 19.889], [5.014, 6.286, 15.189], [9.747, 7.131, 15.116], [1.437, 3.488, 16.382], [0.274, 6.003, 21.494], [7.361, 9.283, 17.473], [1.524, 6.006, 23.082], [6.779, 6.009, 23.083], [1.375, 8.007, 18.347], [4.348, 0.638, 19.912], [7.154, 2.822, 17.539], [9.361, 0.76, 21.978], [2.996, 9.511, 21.698], [2.672, 0.759, 23.513], [2.996, 6.01, 21.696], [0.271, 2.507, 21.496], [7.927, 0.757, 23.505], [4.112, 0.76, 21.989], [5.441, 6.665, 17.463], [5.378, 5.984, 19.464], [3.284, 8.26, 17.67], [5.821, 9.748, 19.436], [4.112, 4.261, 21.986], [9.812, 10.011, 17.58], [5.341, 2.555, 16.182], [3.318, 2.096, 16.127], [0.273, 9.504, 21.496], [8.244, 2.508, 21.689], [1.525, 2.508, 23.082], [2.67, 7.759, 23.511], [8.227, 0.819, 17.438], [8.317, 4.726, 15.782], [5.184, 4.457, 15.834], [6.722, 0.906, 16.052], [8.604, 5.946, 14.466], [5.578, 1.824, 14.262], [6.659, 9.878, 13.868], [6.66, 5.412, 13.602], [2.931, 1.077, 14.138], [4.061, 7.618, 19.66], [0.171, 4.703, 17.3], [7.192, 7.512, 17.472], [0.271, 6.164, 19.189], [2.04, 8.373, 13.177], [0.61, 2.046, 15.416], [0.45, 8.879, 16.113], [3.42, 7.277, 15.951], [5.416, 3.504, 12.802], [9.787, 6.425, 11.505], [6.972, 7.141, 15.635], [8.119, 7.191, 12.837]]}, "run_times": ["melt and quench of 2 cells with the learned potential PET-MAD, 64 runs (164 atoms): 2,000 to 4,723 s each on 4 vCPUs (AMD EPYC, Intel Xeon).", "r²SCAN relaxation, 128 runs (164 atoms): 108 to 701 s each on 16 vCPUs (AMD EPYC, Intel Xeon).", "HSE06 single point, 4 runs (164 atoms): 412 to 460 s each on 16 vCPUs (AMD EPYC)."]}